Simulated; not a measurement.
{"formula": "LiAlO2", "space_group": "P4_12_12", "property": "relaxed structure and ground state", "method": {"name": "r²SCAN+rVV10", "program": "dft", "in_general": "The crystal is relaxed with density functional theory in a plane-wave PAW code, using r²SCAN+rVV10, with spin. That is r²SCAN, a meta-GGA functional, with the nonlocal rVV10 term for dispersion forces. DFT starts from a learned potential's guess (PET-MAD or PET-OMat) where that lies near the starting structure, and from the starting structure too where the guess goes far. A few collinear magnetic orders are tried wherever a moment survives, and the relaxation keeps the starting symmetry unless such an order lowers it. All this is at 0 K, for perfectly ordered crystals, without zero-point energy, spin–orbit coupling or a Hubbard U."}, "values": {"volume_Å3_per_atom": 10.31, "density_g_per_cm3": 2.65, "formation_energy_eV_per_atom": -2.983, "cohesive_energy_eV_per_atom": 5.75, "band_gap_eV": 5.47, "least_direct_gap_eV": 5.47, "magnetic_order": "none"}, "structure": {"cell": {"a": 5.144, "c": 6.232}, "sites": [["Li", "4a", 0.1865, 0.1865, 0], ["Al", "4a", 0.8249, 0.8249, 0], ["O", "8b", 0.1658, 0.7925, 0.9792]], "relaxed_in": "r²SCAN+rVV10", "starting_structure": "a measured one from the Crystallography Open Database", "before_relaxation": {"space_group": "P4_12_12", "cell": {"a": 5.159, "c": 6.27}, "sites": [["Li", "4a", 0.1864, 0.1864, 0], ["Al", "4a", 0.8261, 0.8261, 0], ["O", "8b", 0.1631, 0.7903, 0.9774]]}}, "measured": ["Measured at 345 K: a = 5.159 Å and c = 6.270 Å (Wiedemann et al., Chemistry of Materials, 2016; COD 4002659). The relaxed volume is 1.2% smaller. In the measured cell, the relaxed fractional coordinates put every atom within 0.03 Å of its measured place."], "notes_on_the_results": {"notes": ["Relaxed LiAlO₂: space group P4_12_12, 16 atoms in the primitive cell, 10.31 Å³ per atom, 2.65 g/cm³", "Neighbours: Li has 4 O (2 at 1.93 and 2 at 2.03 Å) [LiO₄, with angles of 84, 111 and 123°]. Al has 4 O (2 at 1.75 and 2 at 1.77 Å) [AlO₄ tetrahedron, angles 101 to 112°]. O has 2 Al at 1.75 and 1.77 Å and 2 Li at 1.93 and 2.03 Å. The shortest Li–Al distance is 2.63 Å, Li–Li 3.08 Å and Al–Al 3.10 Å.", "Formation energy: −2.983 eV per atom, from bcc Li (space group Im-3m), fcc Al (space group Fm-3m) and O₂ molecules.", "Magnetism: no moments survive from a start with parallel spins.", "Band gap (r²SCAN+rVV10): 5.47 eV, direct, at Γ."]}, "run_times": {"this_calculation": ["r²SCAN+rVV10 single point, 2 runs (16 atoms): 16 s (64 k-points, spin-polarised) and 16 s (216 k-points) on 4 vCPUs (Intel Xeon).", "r²SCAN+rVV10 relaxation (16 atoms, 64 k-points, 6 steps): 18 s on 4 vCPUs (Intel Xeon).", "r²SCAN+rVV10 single point with band energies (16 atoms, 64 k-points, bands at 58 k-points): 7 s on 16 vCPUs (Intel Xeon).", "r²SCAN+rVV10 single point with band energies (16 atoms, 64 k-points, bands at 3 k-points): 11 s on 4 vCPUs (Intel Xeon).", "Together these used 5.9 vCPU-minutes."]}}